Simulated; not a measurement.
{"formula": "CdSe", "space_group": "F-43m", "property": "relaxed structure and ground state", "method": {"name": "HSEsol", "program": "dft", "in_general": "The crystal is relaxed with density functional theory in a plane-wave PAW code, using HSEsol, a hybrid of PBEsol with a quarter of exact exchange at short range, with spin. DFT starts from a learned potential's guess (PET-MAD or PET-OMat) where that lies near the starting structure, and from the starting structure too where the guess goes far. A few collinear magnetic orders are tried wherever a moment survives, and the relaxation keeps the starting symmetry unless such an order lowers it. All this is at 0 K, for perfectly ordered crystals, without zero-point energy, spin–orbit coupling, a Hubbard U or long-range dispersion forces. Here r²SCAN relaxes each crystal first and searches its magnetic orders. HSEsol then relaxes it again on a coarser k-mesh, and its energy is corrected to the usual mesh by the change that r²SCAN shows between the two. In HSE06, where we tested it, that leaves an error of about 2 meV per atom in an insulator, and up to 20 in a metal. Where both functionals give a crystal no moments and a gap of over 0.15 eV, and r²SCAN shows that the coarser mesh displaces its structure, that is corrected in the same way.", "caveats": ["HSEsol keeps HSE06's screening length, which HSE06's authors chose partly by its agreement with 13 solids' measured band gaps, and this crystal may have been among them."]}, "structure": {"cell": {"a": 6.07}, "sites": [["Cd", "4a", 0, 0, 0], ["Se", "4c", 0.25, 0.25, 0.25]], "relaxed_in": "HSEsol", "starting_structure": "a calculated one from the Materials Project", "before_relaxation": {"space_group": "F-43m", "cell": {"a": 6.141}, "sites": [["Cd", "4a", 0, 0, 0], ["Se", "4c", 0.25, 0.25, 0.25]]}}, "values": {"volume_Å3_per_atom": 27.96, "density_g_per_cm3": 5.68, "formation_energy_eV_per_atom": -0.729, "band_gap_eV": 1.41, "least_direct_gap_eV": 1.41, "magnetic_order": "none"}, "notes_on_the_results": {"notes": ["Relaxed CdSe: space group F-43m, 2 atoms in the primitive cell, 27.96 Å³ per atom, 5.68 g/cm³", "Neighbours: Cd has 4 Se at 2.63 Å [CdSe₄ tetrahedron]. Se has 4 Cd at 2.63 Å.", "Formation energy: −0.729 eV per atom, from hcp Cd (space group P6_3/mmc) and trigonal Se (space group P3_121).", "Magnetism: no moments.", "r²SCAN had relaxed the crystal to 28.86 Å³ per atom.", "Band gap (HSEsol): 1.41 eV, direct, at Γ. On this structure r²SCAN's gap is 1.11 eV, and direct."]}, "run_times": {"this_calculation": ["r²SCAN single point, 4 runs (2 atoms): from 4 s (864 k-points) to 15 s (6×6×6 k-mesh, spin-polarised) on 4 vCPUs (Intel Xeon), summing to 29 s.", "r²SCAN relaxation (2 atoms, 6×6×6 k-mesh, 3 steps): 5 s on 4 vCPUs (Intel Xeon).", "HSEsol relaxation (2 atoms, 5×5×5 k-mesh, 4 steps): 16 s on 16 vCPUs (Intel Xeon).", "r²SCAN single point with band energies, 2 runs (2 atoms, 6×6×6 k-mesh): 4 s (bands at 45 k-points) and 4 s (bands at 2 k-points) on 4 vCPUs (Intel Xeon).", "HSEsol single point with band energies (2 atoms, 7×7×7 k-mesh, bands at 1 k-point): 9 s on 16 vCPUs (Intel Xeon).", "Together these used 9.5 vCPU-minutes."]}}